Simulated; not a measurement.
{"formula": "Sc2TaPt9", "space_group": "P4/mmm", "property": "electric field gradients and quadrupole couplings", "method": {"name": "r²SCAN", "program": "dft", "known_error": "These runs use's own PAW data, which differ from the ground state's."}, "notes": ["The gradients are for atoms at rest. Vzz is the tensor's principal value of largest size. A coupling is the size of eQVzz/h, for the isotope's tabulated quadrupole moment Q (Stone, IAEA, INDC(NDS)-0833, 2021). A site's number counts its element's sites in the structure's order.", "Spin–orbit coupling is left out, which can move the gradients at and beside Ta and Pt. In our tests it moved some heavy elements' by next to nothing, and Bi's in Bi₂Se₃ by over half."], "caution": "Some of these results are doubtful; see the notes after them.", "structure": {"cell": {"a": 3.978, "c": 11.92}, "sites": [["Sc", "2g", 0, 0, 0.3372], ["Ta", "1a", 0, 0, 0], ["Pt", "1c", 0.5, 0.5, 0], ["Pt", "2e", 0, 0.5, 0.5], ["Pt", "2h", 0.5, 0.5, 0.3309], ["Pt", "4i", 0, 0.5, 0.1613]], "relaxed_in": "r²SCAN", "starting_structure": "a calculated one from the Alexandria database"}, "values": {"sites": {"Sc": {"Vzz_1e21_V_per_m2": 0.29, "asymmetry": 0.0, "isotope": "45Sc", "quadrupole_coupling_size_MHz": 1.57, "highest_NQR_line_MHz": 0.336}, "Ta": {"Vzz_1e21_V_per_m2": -3.36, "asymmetry": 0.0, "isotope": "181Ta", "quadrupole_coupling_size_MHz": 257, "highest_NQR_line_MHz": 55.1}, "Pt1": {"Vzz_1e21_V_per_m2": -7.04, "asymmetry": 0.0, "Vzz_axis": "along c"}, "Pt2": {"Vzz_1e21_V_per_m2": -9.07, "asymmetry": 0.07, "Vzz_axis": "at right angles to c"}, "Pt3": {"Vzz_1e21_V_per_m2": -8.48, "asymmetry": 0.0, "Vzz_axis": "along c"}, "Pt4": {"Vzz_1e21_V_per_m2": -7.4, "asymmetry": 0.04, "Vzz_axis": "at right angles to c"}}}, "ground_state": {"method": "r²SCAN", "program": "dft", "energy_above_hull_meV_per_atom": 0, "magnetic_order": "none"}, "notes_on_the_results": {"notes": ["By Löwdin's projections in the DFT code, Pt2's d orbitals hold 9.00 electrons, and dxy + dx²−y² − (dxz + dyz)/2 − dz² is +0.05, with z along the axis of Vzz; Pt3's d orbitals hold 9.02 electrons, and dxy + dx²−y² − (dxz + dyz)/2 − dz² is +0.06, with z along the axis of Vzz; Pt4's d orbitals hold 8.96 electrons, and dxy + dx²−y² − (dxz + dyz)/2 − dz² is 0.00, with z along the axis of Vzz. These counts move charge from anions to cations, so they compare only between sites with like neighbours, and to about 0.03 electron. A positive imbalance makes Vzz more positive, but uneven p orbitals, which aren't counted, often outweigh it.", "The gradient at Pt1, Pt2, Pt3 and Pt4 is what is left of large parts that cancel.", "At Sc and Ta, a coarser mesh of k-points may change the gradient by up to a quarter, or by 0.04 × 10²¹ V/m² where it is small.", "We haven't compared a gradient at Pt1, Pt2, Pt3 and Pt4 with measurement, so the known error doesn't cover it."]}, "run_times": {"this_property": ["r²SCAN single point with electric field gradients (12 atoms, 1,014 k-points): 2.0 min on 4 vCPUs (Intel Xeon).", "r²SCAN single point with electric field gradients on a coarser k-mesh as a check (12 atoms, 486 k-points): 38 s on 4 vCPUs (Intel Xeon).", "r²SCAN single point (12 atoms, 486 k-points): 35 s on 4 vCPUs (AMD EPYC).", "Together these used 13 vCPU-minutes."]}}